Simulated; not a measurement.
{"formula": "KHo2CuSe4", "space_group": "Cmcm", "property": "band gap under pressure", "method": {"name": "r²SCAN+rVV10, from cells of slightly less and more volume with the shape and atoms relaxed, at 0 K", "program": "our DFT code", "known_error": "In our tests of r²SCAN on nine mostly stiff crystals without moments, the gap's dE/d ln V was on average 1.0 eV from the measured one and its dE/dP 7 meV per GPa, though a soft crystal's error per GPa can be many times that; none of those tests used our PAW files with 4f in the core."}, "notes": ["With 4f held in the core, the band edges are those of the other electrons, and the real crystal may have a 4f level between them.", "The remaining notes are on the crystal's structure and ground state.", "Ho is calculated as trivalent, with its 4f electrons held in the core, so their moment and levels are left out. Its PAW file is pslibrary's, regenerated with an added f projector that was set by agreement with VASP.", "r²SCAN+rVV10 puts Cu's and Ag's filled d levels too high, so such a compound's gap is typically 0.6 to 1.1 eV too narrow, and can close."], "structure": {"cell": {"a": 4.06, "b": 13.796, "c": 14.148}, "sites": [["K", "4c", 0, 0.1125, 0.25], ["Ho", "8f", 0, 0.3655, 0.0647], ["Cu", "4c", 0, 0.8399, 0.25], ["Se", "4a", 0, 0, 0], ["Se", "4c", 0, 0.4369, 0.25], ["Se", "8f", 0, 0.2664, 0.6122]], "relaxed_in": "r²SCAN+rVV10", "starting_structure": "a measured one from the Crystallography Open Database"}, "values": {"gap_slope_with_pressure_meV_per_GPa": -35.5, "gap_slope_with_log_volume_eV": 1.88, "least_direct_gap_slope_with_log_volume_eV": 1.26, "hydrostatic_bulk_modulus_GPa": 53.0}, "ground_state": {"method": "r²SCAN+rVV10", "program": "our DFT code", "energy_above_hull_meV_per_atom": 0, "band_gap_eV": 1.06, "magnetic_order_without_4f_moments": "none"}, "notes_on_the_results": {"notes": ["With 2% less and more volume (steps of 0.02 in ln V), and the shape and atoms relaxed, the pressure changes by +1.11 and −1.01 GPa, which is a bulk modulus of 53.0 GPa. Each 1% of volume changes a by 0.27%, b by 0.42% and c by 0.31%.", "The r²SCAN+rVV10 gap changes by −37 meV when squeezed and by +38 meV when stretched, so dE/d ln V is 1.88 eV and dE/dP is −35.5 meV per GPa.", "The least direct gap changes by −24 meV when squeezed and by +26 meV when stretched, so its dE/d ln V is 1.26 eV and its dE/dP is −23.7 meV per GPa."]}, "run_times": {"this_property": ["Our DFT code, r²SCAN+rVV10 relaxation in a fixed cell, 6 runs (16 atoms, 96 k-points): from 22 s (3 steps) to 30 s (4 steps) on 16 vCPUs (AMD EPYC), summing to 2.5 min.", "Our DFT code, r²SCAN+rVV10 single point with band energies, 3 runs (16 atoms, 24 k-points, bands at 32 k-points): 11 to 12 s each on 16 vCPUs (AMD EPYC), summing to 35 s.", "Together these used 50 vCPU-minutes."]}}